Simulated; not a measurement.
{"material": "amorphous La₀.₈Si₀.₂O₁.₆ on 4H-SiC", "family": "amorphous insulators on GaN and silicon carbide", "design": {"channel": "4H-SiC", "host": "La", "guest": "Si", "share": 0.2, "nitrogen": 0}, "what": "one periodic stack of amorphous La₀.₈Si₀.₂O₁.₆ and 4H-SiC(0001), with two interfaces", "formula": "La28C120H24O68Si127", "method": "Quenched from the melt with the learned potential PET-MAD, and partly relaxed in r²SCAN with the channel's inner planes held. The barriers use this stack's line-up, HSE06 edges for the channel, and dielectric-dependent PBE0 edges for the vibrating glass. The channel is two mirrored halves, whose backs are capped with hydrogen and face each other across a gap.", "check_against_measurements": {"summary": "Barriers for holes were compared with 18 photoemission values from three groups, mostly of simple oxides on GaN. A change of insulator within one group's values was 0.63 eV off, against 1.03 eV for predicting no change, but among the metal oxides alone it was hardly better than predicting no change. Barriers for electrons failed the same check (1.6 eV off, no better than no change), and oxynitrides, the interface's own dipole and the other properties are unchecked.", "properties": {"barrier for holes": {"bar": "missed, with an error in a change of 0.63 eV, where 0.5 was allowed and predicting no change gives 1.03", "least_change_taken_as_resolved": "0.65 eV"}}, "failed": {"barrier for electrons": "an error in a change of 1.63 eV, against a bar of 0.50 and 1.60 for predicting no change"}}, "known_limit": "Against 12 measured cases on GaN and SiC, ten of this method's conduction edges were within about 0.8 eV, as often high as low. MgO's was about 3 eV too low, and that of an oxide of Al and Ti 1.5 eV too high. So a change in the barrier for electrons between insulators was no better than predicting none.", "caveats": ["By our own rule, a cell is partly crystallised if its cations' strongest Bragg peak is over half a perfect crystal's. Glassy ones have 0.15 to 0.4 of it, and some lie between.", "The hybrid's gaps of these glasses can miss those of real films by about 2 eV either way. Silica's is 9.9 eV against a measured 8.9 (Afanas'ev and Stesmans, 2000), and MgO's barriers on GaN are 2.3 eV for holes and 0.1 for electrons, against a measured 1.2 and 2.8 (Supardan and colleagues, 2019)."], "quench_ps": 13.8, "partly_crystallised": false, "strongest_bragg_peak_of_the_cations": 0.44, "barriers_ev": {"electrons": 0.512, "holes": 2.186}, "r2scan_gap_at_one_k_point_ev": 2.731, "largest_force_left_ev_angstrom": 0.343, "structure_from_learned_potential": {"lattice_angstrom": [[9.228, 5.328, 0.0], [-9.228, 5.328, 0.0], [0.0, 0.0, 46.493]], "sites_fractional": [["Si", 0.9952, 0.4963, 0.5909], ["Si", 0.1677, 0.8347, 0.5915], ["Si", 0.0017, 0.0071, 0.5888], ["Si", 0.1618, 0.3327, 0.5891], ["Si", 0.3332, 0.6654, 0.5912], ["Si", 0.3343, 0.1676, 0.5908], ["Si", 0.4987, 0.5006, 0.5909], ["Si", 0.6674, 0.8373, 0.5871], ["Si", 0.498, 1.0, 0.586], ["Si", 0.6645, 0.3319, 0.5901], ["Si", 0.8345, 0.6695, 0.5908], ["Si", 0.8318, 0.1677, 0.5852], ["C", 0.1652, 0.6659, 0.5779], ["C", 0.3311, 0.9997, 0.5762], ["C", 0.1695, 0.1695, 0.5757], ["C", 0.3326, 0.5002, 0.5767], ["C", 0.4979, 0.8318, 0.5752], ["C", 0.4997, 0.3348, 0.5768], ["C", 0.6666, 0.6683, 0.5771], ["C", 0.8333, 0.0011, 0.5742], ["C", 0.6644, 0.1676, 0.5743], ["C", 0.8315, 0.5011, 0.5769], ["C", 0.0014, 0.8359, 0.5773], ["C", 0.9975, 0.3343, 0.575], ["Si", 0.1662, 0.6664, 0.5363], ["Si", 0.3321, 0.9998, 0.5353], ["Si", 0.1677, 0.1674, 0.5354], ["Si", 0.3333, 0.5, 0.5358], ["Si", 0.499, 0.8322, 0.5347], ["Si", 0.4996, 0.3337, 0.5358], ["Si", 0.6666, 0.6665, 0.5356], ["Si", 0.8336, 0.9999, 0.5342], ["Si", 0.6661, 0.1674, 0.5342], ["Si", 0.8331, 0.5004, 0.5359], ["Si", 0.0005, 0.8334, 0.5359], ["Si", 1.0, 0.3341, 0.5347], ["C", 0.1667, 0.5, 0.5219], ["C", 0.3333, 0.8333, 0.5219], ["C", 0.1667, 1.0, 0.5219], ["C", 0.3333, 0.3333, 0.5219], ["C", 0.5, 0.6667, 0.5219], ["C", 0.5, 0.1667, 0.5219], ["C", 0.6667, 0.5, 0.5219], ["C", 0.8333, 0.8333, 0.5219], ["C", 0.6667, 1.0, 0.5219], ["C", 0.8333, 0.3333, 0.5219], ["C", 0.0, 0.6667, 0.5219], ["C", 0.0, 0.1667, 0.5219], ["Si", 0.1667, 0.5, 0.4811], ["Si", 0.3333, 0.8333, 0.4811], ["Si", 0.1667, 1.0, 0.4811], ["Si", 0.3333, 0.3333, 0.4811], ["Si", 0.5, 0.6667, 0.4811], ["Si", 0.5, 0.1667, 0.4811], ["Si", 0.6667, 0.5, 0.4811], ["Si", 0.8333, 0.8333, 0.4811], ["Si", 0.6667, 1.0, 0.4811], ["Si", 0.8333, 0.3333, 0.4811], ["Si", 0.0, 0.6667, 0.4811], ["Si", 0.0, 0.1667, 0.4811], ["C", 0.1667, 0.6667, 0.4676], ["C", 0.3333, 0.0, 0.4676], ["C", 0.1667, 0.1667, 0.4676], ["C", 0.3333, 0.5, 0.4676], ["C", 0.5, 0.8333, 0.4676], ["C", 0.5, 0.3333, 0.4676], ["C", 0.6667, 0.6667, 0.4676], ["C", 0.8333, 0.0, 0.4676], ["C", 0.6667, 0.1667, 0.4676], ["C", 0.8333, 0.5, 0.4676], ["C", 0.0, 0.8333, 0.4676], ["C", 0.0, 0.3333, 0.4676], ["Si", 0.1667, 0.6667, 0.427], ["Si", 0.3333, 0.0, 0.427], ["Si", 0.1667, 0.1667, 0.427], ["Si", 0.3333, 0.5, 0.427], ["Si", 0.5, 0.8333, 0.427], ["Si", 0.5, 0.3333, 0.427], ["Si", 0.6667, 0.6667, 0.427], ["Si", 0.8333, 0.0, 0.427], ["Si", 0.6667, 0.1667, 0.427], ["Si", 0.8333, 0.5, 0.427], ["Si", 0.0, 0.8333, 0.427], ["Si", 0.0, 0.3333, 0.427], ["C", 1.0, 0.5, 0.4135], ["C", 0.1667, 0.8333, 0.4135], ["C", 0.0, 0.0, 0.4135], ["C", 0.1667, 0.3333, 0.4135], ["C", 0.3333, 0.6667, 0.4135], ["C", 0.3333, 0.1667, 0.4135], ["C", 0.5, 0.5, 0.4135], ["C", 0.6667, 0.8333, 0.4135], ["C", 0.5, 1.0, 0.4135], ["C", 0.6667, 0.3333, 0.4135], ["C", 0.8333, 0.6667, 0.4135], ["C", 0.8333, 0.1667, 0.4135], ["Si", 1.0, 0.5, 0.3728], ["Si", 0.1667, 0.8333, 0.3728], ["Si", 0.0, 0.0, 0.3728], ["Si", 0.1667, 0.3333, 0.3728], ["Si", 0.3333, 0.6667, 0.3728], ["Si", 0.3333, 0.1667, 0.3728], ["Si", 0.5, 0.5, 0.3728], ["Si", 0.6667, 0.8333, 0.3728], ["Si", 0.5, 1.0, 0.3728], ["Si", 0.6667, 0.3333, 0.3728], ["Si", 0.8333, 0.6667, 0.3728], ["Si", 0.8333, 0.1667, 0.3728], ["C", 0.1667, 0.6667, 0.3592], ["C", 0.3333, 0.0, 0.3592], ["C", 0.1667, 0.1667, 0.3592], ["C", 0.3333, 0.5, 0.3592], ["C", 0.5, 0.8333, 0.3592], ["C", 0.5, 0.3333, 0.3592], ["C", 0.6667, 0.6667, 0.3592], ["C", 0.8333, 0.0, 0.3592], ["C", 0.6667, 0.1667, 0.3592], ["C", 0.8333, 0.5, 0.3592], ["C", 0.0, 0.8333, 0.3592], ["C", 0.0, 0.3333, 0.3592], ["H", 0.1667, 0.6667, 0.3362], ["H", 0.3333, 0.0, 0.3362], ["H", 0.1667, 0.1667, 0.3362], ["H", 0.3333, 0.5, 0.3362], ["H", 0.5, 0.8333, 0.3362], ["H", 0.5, 0.3333, 0.3362], ["H", 0.6667, 0.6667, 0.3362], ["H", 0.8333, 0.0, 0.3362], ["H", 0.6667, 0.1667, 0.3362], ["H", 0.8333, 0.5, 0.3362], ["H", 0.0, 0.8333, 0.3362], ["H", 0.0, 0.3333, 0.3362], ["Si", 0.0006, 0.5014, 0.0004], ["Si", 0.1676, 0.8329, 0.0033], ["Si", 0.006, 0.0017, 0.999], ["Si", 0.1646, 0.3327, 0.999], ["Si", 0.3317, 0.6651, 0.0025], ["Si", 0.3352, 0.1719, 0.9997], ["Si", 0.5023, 0.5034, 0.0004], ["Si", 0.6734, 0.8351, 0.9987], ["Si", 0.5002, 0.0036, 0.9981], ["Si", 0.6679, 0.341, 0.9995], ["Si", 0.8421, 0.6718, 0.0011], ["Si", 0.8311, 0.1685, 0.9975], ["C", 0.1664, 0.6656, 0.0154], ["C", 0.3353, 0.0029, 0.013], ["C", 0.1681, 0.1691, 0.0134], ["C", 0.3329, 0.4995, 0.0136], ["C", 0.5028, 0.8355, 0.0118], ["C", 0.501, 0.3366, 0.0137], ["C", 0.671, 0.6695, 0.0133], ["C", 0.8368, 0.0034, 0.0119], ["C", 0.6658, 0.1694, 0.0121], ["C", 0.8363, 0.5021, 0.0138], ["C", 0.0045, 0.8379, 0.0148], ["C", 0.9982, 0.3335, 0.0124], ["Si", 0.1661, 0.6659, 0.0553], ["Si", 0.3343, 0.0012, 0.0541], ["Si", 0.1667, 0.167, 0.0539], ["Si", 0.333, 0.4993, 0.0543], ["Si", 0.5012, 0.8343, 0.0537], ["Si", 0.5001, 0.3338, 0.0542], ["Si", 0.6674, 0.6674, 0.054], ["Si", 0.8341, 0.0008, 0.0533], ["Si", 0.6665, 0.1671, 0.0534], ["Si", 0.8337, 0.4999, 0.0543], ["Si", 0.0006, 0.8345, 0.0548], ["Si", 0.9992, 0.3328, 0.0536], ["C", 0.1667, 0.5, 0.0676], ["C", 0.3333, 0.8333, 0.0676], ["C", 0.1667, 1.0, 0.0676], ["C", 0.3333, 0.3333, 0.0676], ["C", 0.5, 0.6667, 0.0676], ["C", 0.5, 0.1667, 0.0676], ["C", 0.6667, 0.5, 0.0676], ["C", 0.8333, 0.8333, 0.0676], ["C", 0.6667, 1.0, 0.0676], ["C", 0.8333, 0.3333, 0.0676], ["C", 0.0, 0.6667, 0.0676], ["C", 0.0, 0.1667, 0.0676], ["Si", 0.1667, 0.5, 0.1083], ["Si", 0.3333, 0.8333, 0.1083], ["Si", 0.1667, 1.0, 0.1083], ["Si", 0.3333, 0.3333, 0.1083], ["Si", 0.5, 0.6667, 0.1083], ["Si", 0.5, 0.1667, 0.1083], ["Si", 0.6667, 0.5, 0.1083], ["Si", 0.8333, 0.8333, 0.1083], ["Si", 0.6667, 1.0, 0.1083], ["Si", 0.8333, 0.3333, 0.1083], ["Si", 0.0, 0.6667, 0.1083], ["Si", 0.0, 0.1667, 0.1083], ["C", 0.1667, 0.6667, 0.1219], ["C", 0.3333, 0.0, 0.1219], ["C", 0.1667, 0.1667, 0.1219], ["C", 0.3333, 0.5, 0.1219], ["C", 0.5, 0.8333, 0.1219], ["C", 0.5, 0.3333, 0.1219], ["C", 0.6667, 0.6667, 0.1219], ["C", 0.8333, 0.0, 0.1219], ["C", 0.6667, 0.1667, 0.1219], ["C", 0.8333, 0.5, 0.1219], ["C", 0.0, 0.8333, 0.1219], ["C", 0.0, 0.3333, 0.1219], ["Si", 0.1667, 0.6667, 0.1625], ["Si", 0.3333, 0.0, 0.1625], ["Si", 0.1667, 0.1667, 0.1625], ["Si", 0.3333, 0.5, 0.1625], ["Si", 0.5, 0.8333, 0.1625], ["Si", 0.5, 0.3333, 0.1625], ["Si", 0.6667, 0.6667, 0.1625], ["Si", 0.8333, 0.0, 0.1625], ["Si", 0.6667, 0.1667, 0.1625], ["Si", 0.8333, 0.5, 0.1625], ["Si", 0.0, 0.8333, 0.1625], ["Si", 0.0, 0.3333, 0.1625], ["C", 1.0, 0.5, 0.1759], ["C", 0.1667, 0.8333, 0.1759], ["C", 0.0, 0.0, 0.1759], ["C", 0.1667, 0.3333, 0.1759], ["C", 0.3333, 0.6667, 0.1759], ["C", 0.3333, 0.1667, 0.1759], ["C", 0.5, 0.5, 0.1759], ["C", 0.6667, 0.8333, 0.1759], ["C", 0.5, 1.0, 0.1759], ["C", 0.6667, 0.3333, 0.1759], ["C", 0.8333, 0.6667, 0.1759], ["C", 0.8333, 0.1667, 0.1759], ["Si", 1.0, 0.5, 0.2166], ["Si", 0.1667, 0.8333, 0.2166], ["Si", 0.0, 0.0, 0.2166], ["Si", 0.1667, 0.3333, 0.2166], ["Si", 0.3333, 0.6667, 0.2166], ["Si", 0.3333, 0.1667, 0.2166], ["Si", 0.5, 0.5, 0.2166], ["Si", 0.6667, 0.8333, 0.2166], ["Si", 0.5, 1.0, 0.2166], ["Si", 0.6667, 0.3333, 0.2166], ["Si", 0.8333, 0.6667, 0.2166], ["Si", 0.8333, 0.1667, 0.2166], ["C", 0.1667, 0.6667, 0.2302], ["C", 0.3333, 0.0, 0.2302], ["C", 0.1667, 0.1667, 0.2302], ["C", 0.3333, 0.5, 0.2302], ["C", 0.5, 0.8333, 0.2302], ["C", 0.5, 0.3333, 0.2302], ["C", 0.6667, 0.6667, 0.2302], ["C", 0.8333, 0.0, 0.2302], ["C", 0.6667, 0.1667, 0.2302], ["C", 0.8333, 0.5, 0.2302], ["C", 0.0, 0.8333, 0.2302], ["C", 0.0, 0.3333, 0.2302], ["H", 0.1667, 0.6667, 0.2532], ["H", 0.3333, 0.0, 0.2532], ["H", 0.1667, 0.1667, 0.2532], ["H", 0.3333, 0.5, 0.2532], ["H", 0.5, 0.8333, 0.2532], ["H", 0.5, 0.3333, 0.2532], ["H", 0.6667, 0.6667, 0.2532], ["H", 0.8333, 0.0, 0.2532], ["H", 0.6667, 0.1667, 0.2532], ["H", 0.8333, 0.5, 0.2532], ["H", 0.0, 0.8333, 0.2532], ["H", 0.0, 0.3333, 0.2532], ["O", 0.7964, 0.017, 0.8073], ["La", 0.7225, 0.9185, 0.8571], ["La", 0.6997, 0.4021, 0.7869], ["O", 0.6707, 0.362, 0.9647], ["O", 0.1484, 0.2726, 0.8185], ["O", 0.6688, 0.8667, 0.6235], ["La", 0.3589, 0.4943, 0.8155], ["O", 0.8781, 0.4974, 0.8298], ["O", 0.821, 0.8266, 0.9014], ["Si", 0.4522, 0.5719, 0.8765], ["O", 0.2347, 0.1018, 0.6802], ["O", 0.8343, 0.6755, 0.6264], ["O", 0.5032, 0.5063, 0.6264], ["O", 0.3618, 0.3937, 0.8723], ["La", 0.6495, 0.2158, 0.9286], ["O", 0.6472, 0.0009, 0.9035], ["O", 0.9801, 0.1187, 0.759], ["Si", 0.8043, 0.8566, 0.7138], ["La", 0.2119, 0.9875, 0.9306], ["O", 0.771, 0.7333, 0.6887], ["La", 0.2858, 0.3194, 0.6579], ["O", 0.6649, 0.0295, 0.6682], ["La", 0.5586, 0.3402, 0.8618], ["O", 0.131, 0.8964, 0.8831], ["O", 0.9015, 0.8403, 0.7396], ["O", 0.9615, 0.6572, 0.7834], ["O", 0.8496, 0.2936, 0.775], ["O", 0.1407, 0.5951, 0.7335], ["La", 0.361, 0.0005, 0.6637], ["Si", 0.024, 0.6097, 0.811], ["O", 0.5069, 0.9248, 0.8355], ["O", 0.9171, 0.009, 0.6975], ["O", 0.9964, 0.0235, 0.6232], ["O", 0.5249, 0.4159, 0.8146], ["O", 0.4973, 0.486, 0.6846], ["O", 0.168, 0.8099, 0.9677], ["O", 0.4939, 0.0669, 0.7891], ["O", 0.3065, 0.6603, 0.9666], ["O", 0.3392, 0.1614, 0.6258], ["O", 0.4947, 0.0028, 0.9623], ["La", 0.9818, 0.9336, 0.7908], ["La", 0.5011, 0.817, 0.933], ["O", 0.3368, 0.1773, 0.9646], ["La", 0.1408, 0.1199, 0.8611], ["O", 0.4572, 0.248, 0.7559], ["La", 0.7079, 0.6141, 0.9335], ["La", 0.9493, 0.6397, 0.727], ["O", 0.1187, 0.807, 0.6883], ["O", 0.5147, 0.0005, 0.622], ["O", 0.9331, 0.8954, 0.8388], ["O", 0.7165, 0.5038, 0.7428], ["La", 0.9037, 0.7089, 0.8679], ["O", 0.3716, 0.564, 0.7665], ["La", 0.9897, 0.8838, 0.6582], ["La", 0.1404, 0.0837, 0.726], ["O", 0.5009, 0.5096, 0.9654], ["La", 0.1482, 0.6294, 0.662], ["O", 0.6805, 0.8338, 0.9629], ["La", 0.741, 0.0577, 0.7638], ["La", 0.1082, 0.3899, 0.7573], ["O", 0.2187, 0.0065, 0.7712], ["La", 0.9191, 0.2799, 0.6648], ["Si", 0.6638, 0.0125, 0.6346], ["La", 0.4866, 0.4674, 0.7349], ["O", 0.0187, 0.9959, 0.964], ["O", 0.1765, 0.8419, 0.6274], ["O", 0.7336, 0.4706, 0.8966], ["O", 0.8085, 0.1495, 0.621], ["O", 0.8665, 0.6833, 0.9669], ["O", 0.4757, 0.6007, 0.9108], ["O", 0.6538, 0.8403, 0.7264], ["La", 0.2946, 0.8298, 0.8653], ["O", 0.3462, 0.6717, 0.6265], ["O", 0.9835, 0.4794, 0.6258], ["Si", 0.3902, 0.0789, 0.7633], ["O", 0.0228, 0.525, 0.9642], ["O", 0.3781, 0.0771, 0.8414], ["O", 0.6603, 0.2152, 0.8318], ["O", 0.1132, 0.7451, 0.8328], ["Si", 0.1666, 0.6681, 0.9527], ["La", 0.3754, 0.7594, 0.7339], ["O", 0.8207, 0.1678, 0.9622], ["O", 0.4394, 0.1797, 0.9055], ["O", 0.2173, 0.7237, 0.9202], ["O", 0.605, 0.6352, 0.8592], ["O", 0.2411, 0.3215, 0.7272], ["O", 0.381, 0.7694, 0.685], ["O", 0.3596, 0.6381, 0.862], ["O", 0.1417, 0.4148, 0.6779], ["O", 0.8867, 0.4704, 0.6841], ["La", 0.7026, 0.4847, 0.6591], ["O", 0.9291, 0.139, 0.8668], ["Si", 0.5082, 0.0695, 0.8248], ["La", 0.9284, 0.2785, 0.8273], ["La", 0.529, 0.7011, 0.6629], ["O", 0.1422, 0.3289, 0.6234], ["O", 0.1334, 0.1416, 0.9103], ["O", 0.1614, 0.3311, 0.9641], ["La", 0.325, 0.3497, 0.9319], ["La", 0.8971, 0.0488, 0.9284], ["O", 0.1115, 0.5225, 0.8047], ["O", 0.6617, 0.3201, 0.6251], ["O", 0.4142, 0.9936, 0.7366]]}, "structure_after_r2scan": {"lattice_angstrom": [[9.228, 5.328, 0.0], [-9.228, 5.328, 0.0], [0.0, 0.0, 46.493]], "sites_fractional": [["Si", 0.9949, 0.4947, 0.5907], ["Si", 0.166, 0.8325, 0.5912], ["Si", 0.0014, 0.0049, 0.5894], ["Si", 0.1616, 0.3311, 0.5891], ["Si", 0.3325, 0.664, 0.5912], ["Si", 0.3342, 0.1667, 0.5909], ["Si", 0.4968, 0.4983, 0.5911], ["Si", 0.6664, 0.8348, 0.5871], ["Si", 0.498, 0.9983, 0.5857], ["Si", 0.6647, 0.3296, 0.5903], ["Si", 0.8324, 0.6664, 0.5906], ["Si", 0.831, 0.1649, 0.5853], ["C", 0.1648, 0.6647, 0.5778], ["C", 0.3308, 0.9985, 0.5763], ["C", 0.1687, 0.1676, 0.5759], ["C", 0.3318, 0.4989, 0.5766], ["C", 0.4975, 0.8303, 0.5751], ["C", 0.4998, 0.3334, 0.5769], ["C", 0.6651, 0.6662, 0.577], ["C", 0.8331, 0.9989, 0.5744], ["C", 0.6643, 0.166, 0.5742], ["C", 0.8311, 0.4992, 0.5768], ["C", 0.9998, 0.8337, 0.5773], ["C", 0.9966, 0.3321, 0.575], ["Si", 0.1661, 0.6661, 0.5362], ["Si", 0.3321, 0.9996, 0.5353], ["Si", 0.1677, 0.167, 0.5355], ["Si", 0.3332, 0.4997, 0.5358], ["Si", 0.4989, 0.8318, 0.5347], ["Si", 0.4996, 0.3335, 0.536], ["Si", 0.6662, 0.6661, 0.5356], ["Si", 0.8337, 0.9995, 0.5344], ["Si", 0.6662, 0.1674, 0.5343], ["Si", 0.8329, 0.5, 0.5359], ["Si", 0.0003, 0.8331, 0.536], ["Si", 0.9996, 0.3336, 0.5348], ["C", 0.1667, 0.5, 0.5219], ["C", 0.3333, 0.8333, 0.5219], ["C", 0.1667, 1.0, 0.5219], ["C", 0.3333, 0.3333, 0.5219], ["C", 0.5, 0.6667, 0.5219], ["C", 0.5, 0.1667, 0.5219], ["C", 0.6667, 0.5, 0.5219], ["C", 0.8333, 0.8333, 0.5219], ["C", 0.6667, 1.0, 0.5219], ["C", 0.8333, 0.3333, 0.5219], ["C", 0.0, 0.6667, 0.5219], ["C", 0.0, 0.1667, 0.5219], ["Si", 0.1667, 0.5, 0.4811], ["Si", 0.3333, 0.8333, 0.4811], ["Si", 0.1667, 1.0, 0.4811], ["Si", 0.3333, 0.3333, 0.4811], ["Si", 0.5, 0.6667, 0.4811], ["Si", 0.5, 0.1667, 0.4811], ["Si", 0.6667, 0.5, 0.4811], ["Si", 0.8333, 0.8333, 0.4811], ["Si", 0.6667, 1.0, 0.4811], ["Si", 0.8333, 0.3333, 0.4811], ["Si", 0.0, 0.6667, 0.4811], ["Si", 0.0, 0.1667, 0.4811], ["C", 0.1667, 0.6667, 0.4676], ["C", 0.3333, 0.0, 0.4676], ["C", 0.1667, 0.1667, 0.4676], ["C", 0.3333, 0.5, 0.4676], ["C", 0.5, 0.8333, 0.4676], ["C", 0.5, 0.3333, 0.4676], ["C", 0.6667, 0.6667, 0.4676], ["C", 0.8333, 0.0, 0.4676], ["C", 0.6667, 0.1667, 0.4676], ["C", 0.8333, 0.5, 0.4676], ["C", 0.0, 0.8333, 0.4676], ["C", 0.0, 0.3333, 0.4676], ["Si", 0.1667, 0.6667, 0.427], ["Si", 0.3333, 0.0, 0.427], ["Si", 0.1667, 0.1667, 0.427], ["Si", 0.3333, 0.5, 0.427], ["Si", 0.5, 0.8333, 0.427], ["Si", 0.5, 0.3333, 0.427], ["Si", 0.6667, 0.6667, 0.427], ["Si", 0.8333, 0.0, 0.427], ["Si", 0.6667, 0.1667, 0.427], ["Si", 0.8333, 0.5, 0.427], ["Si", 0.0, 0.8333, 0.427], ["Si", 0.0, 0.3333, 0.427], ["C", 1.0, 0.5, 0.4135], ["C", 0.1667, 0.8333, 0.4135], ["C", 0.0, 0.0, 0.4135], ["C", 0.1667, 0.3333, 0.4135], ["C", 0.3333, 0.6667, 0.4135], ["C", 0.3333, 0.1667, 0.4135], ["C", 0.5, 0.5, 0.4135], ["C", 0.6667, 0.8333, 0.4135], ["C", 0.5, 1.0, 0.4135], ["C", 0.6667, 0.3333, 0.4135], ["C", 0.8333, 0.6667, 0.4135], ["C", 0.8333, 0.1667, 0.4135], ["Si", 1.0, 0.5, 0.3728], ["Si", 0.1667, 0.8333, 0.3728], ["Si", 0.0, 0.0, 0.3728], ["Si", 0.1667, 0.3333, 0.3728], ["Si", 0.3333, 0.6667, 0.3728], ["Si", 0.3333, 0.1667, 0.3728], ["Si", 0.5, 0.5, 0.3728], ["Si", 0.6667, 0.8333, 0.3728], ["Si", 0.5, 1.0, 0.3728], ["Si", 0.6667, 0.3333, 0.3728], ["Si", 0.8333, 0.6667, 0.3728], ["Si", 0.8333, 0.1667, 0.3728], ["C", 0.1667, 0.6667, 0.3592], ["C", 0.3333, 0.0, 0.3592], ["C", 0.1667, 0.1667, 0.3592], ["C", 0.3333, 0.5, 0.3592], ["C", 0.5, 0.8333, 0.3592], ["C", 0.5, 0.3333, 0.3592], ["C", 0.6667, 0.6667, 0.3592], ["C", 0.8333, 0.0, 0.3592], ["C", 0.6667, 0.1667, 0.3592], ["C", 0.8333, 0.5, 0.3592], ["C", 0.0, 0.8333, 0.3592], ["C", 0.0, 0.3333, 0.3592], ["H", 0.1667, 0.6667, 0.3362], ["H", 0.3333, 0.0, 0.3362], ["H", 0.1667, 0.1667, 0.3362], ["H", 0.3333, 0.5, 0.3362], ["H", 0.5, 0.8333, 0.3362], ["H", 0.5, 0.3333, 0.3362], ["H", 0.6667, 0.6667, 0.3362], ["H", 0.8333, 0.0, 0.3362], ["H", 0.6667, 0.1667, 0.3362], ["H", 0.8333, 0.5, 0.3362], ["H", 0.0, 0.8333, 0.3362], ["H", 0.0, 0.3333, 0.3362], ["Si", 0.9996, 0.4995, 0.0006], ["Si", 0.1664, 0.8306, 0.0033], ["Si", 0.0067, 0.0002, 0.9993], ["Si", 0.1638, 0.3313, 0.9994], ["Si", 0.3308, 0.663, 0.003], ["Si", 0.3345, 0.1709, 0.0001], ["Si", 0.5012, 0.5017, 0.0005], ["Si", 0.674, 0.8336, 0.9989], ["Si", 0.4989, 0.0018, 0.9978], ["Si", 0.6673, 0.3391, 0.9995], ["Si", 0.8407, 0.6701, 0.0012], ["Si", 0.8313, 0.1664, 0.9974], ["C", 0.1657, 0.6642, 0.0155], ["C", 0.3341, 0.0011, 0.0129], ["C", 0.1677, 0.1681, 0.0137], ["C", 0.3325, 0.4981, 0.0139], ["C", 0.5025, 0.8341, 0.0117], ["C", 0.501, 0.3354, 0.0138], ["C", 0.67, 0.6676, 0.0135], ["C", 0.8371, 0.0022, 0.012], ["C", 0.6656, 0.1678, 0.0118], ["C", 0.8354, 0.5006, 0.0138], ["C", 0.0036, 0.8355, 0.0149], ["C", 0.9974, 0.3321, 0.0125], ["Si", 0.1658, 0.6656, 0.0553], ["Si", 0.3339, 0.0008, 0.054], ["Si", 0.1666, 0.1668, 0.054], ["Si", 0.333, 0.4989, 0.0543], ["Si", 0.5012, 0.834, 0.0536], ["Si", 0.5001, 0.3336, 0.0541], ["Si", 0.6673, 0.6669, 0.054], ["Si", 0.8343, 0.0007, 0.0533], ["Si", 0.6664, 0.1668, 0.0532], ["Si", 0.8336, 0.4996, 0.0542], ["Si", 0.0005, 0.8341, 0.0548], ["Si", 0.9989, 0.3326, 0.0536], ["C", 0.1667, 0.5, 0.0676], ["C", 0.3333, 0.8333, 0.0676], ["C", 0.1667, 1.0, 0.0676], ["C", 0.3333, 0.3333, 0.0676], ["C", 0.5, 0.6667, 0.0676], ["C", 0.5, 0.1667, 0.0676], ["C", 0.6667, 0.5, 0.0676], ["C", 0.8333, 0.8333, 0.0676], ["C", 0.6667, 1.0, 0.0676], ["C", 0.8333, 0.3333, 0.0676], ["C", 0.0, 0.6667, 0.0676], ["C", 0.0, 0.1667, 0.0676], ["Si", 0.1667, 0.5, 0.1083], ["Si", 0.3333, 0.8333, 0.1083], ["Si", 0.1667, 1.0, 0.1083], ["Si", 0.3333, 0.3333, 0.1083], ["Si", 0.5, 0.6667, 0.1083], ["Si", 0.5, 0.1667, 0.1083], ["Si", 0.6667, 0.5, 0.1083], ["Si", 0.8333, 0.8333, 0.1083], ["Si", 0.6667, 1.0, 0.1083], ["Si", 0.8333, 0.3333, 0.1083], ["Si", 0.0, 0.6667, 0.1083], ["Si", 0.0, 0.1667, 0.1083], ["C", 0.1667, 0.6667, 0.1219], ["C", 0.3333, 0.0, 0.1219], ["C", 0.1667, 0.1667, 0.1219], ["C", 0.3333, 0.5, 0.1219], ["C", 0.5, 0.8333, 0.1219], ["C", 0.5, 0.3333, 0.1219], ["C", 0.6667, 0.6667, 0.1219], ["C", 0.8333, 0.0, 0.1219], ["C", 0.6667, 0.1667, 0.1219], ["C", 0.8333, 0.5, 0.1219], ["C", 0.0, 0.8333, 0.1219], ["C", 0.0, 0.3333, 0.1219], ["Si", 0.1667, 0.6667, 0.1625], ["Si", 0.3333, 0.0, 0.1625], ["Si", 0.1667, 0.1667, 0.1625], ["Si", 0.3333, 0.5, 0.1625], ["Si", 0.5, 0.8333, 0.1625], ["Si", 0.5, 0.3333, 0.1625], ["Si", 0.6667, 0.6667, 0.1625], ["Si", 0.8333, 0.0, 0.1625], ["Si", 0.6667, 0.1667, 0.1625], ["Si", 0.8333, 0.5, 0.1625], ["Si", 0.0, 0.8333, 0.1625], ["Si", 0.0, 0.3333, 0.1625], ["C", 1.0, 0.5, 0.1759], ["C", 0.1667, 0.8333, 0.1759], ["C", 0.0, 0.0, 0.1759], ["C", 0.1667, 0.3333, 0.1759], ["C", 0.3333, 0.6667, 0.1759], ["C", 0.3333, 0.1667, 0.1759], ["C", 0.5, 0.5, 0.1759], ["C", 0.6667, 0.8333, 0.1759], ["C", 0.5, 1.0, 0.1759], ["C", 0.6667, 0.3333, 0.1759], ["C", 0.8333, 0.6667, 0.1759], ["C", 0.8333, 0.1667, 0.1759], ["Si", 1.0, 0.5, 0.2166], ["Si", 0.1667, 0.8333, 0.2166], ["Si", 0.0, 0.0, 0.2166], ["Si", 0.1667, 0.3333, 0.2166], ["Si", 0.3333, 0.6667, 0.2166], ["Si", 0.3333, 0.1667, 0.2166], ["Si", 0.5, 0.5, 0.2166], ["Si", 0.6667, 0.8333, 0.2166], ["Si", 0.5, 1.0, 0.2166], ["Si", 0.6667, 0.3333, 0.2166], ["Si", 0.8333, 0.6667, 0.2166], ["Si", 0.8333, 0.1667, 0.2166], ["C", 0.1667, 0.6667, 0.2302], ["C", 0.3333, 0.0, 0.2302], ["C", 0.1667, 0.1667, 0.2302], ["C", 0.3333, 0.5, 0.2302], ["C", 0.5, 0.8333, 0.2302], ["C", 0.5, 0.3333, 0.2302], ["C", 0.6667, 0.6667, 0.2302], ["C", 0.8333, 0.0, 0.2302], ["C", 0.6667, 0.1667, 0.2302], ["C", 0.8333, 0.5, 0.2302], ["C", 0.0, 0.8333, 0.2302], ["C", 0.0, 0.3333, 0.2302], ["H", 0.1667, 0.6667, 0.2532], ["H", 0.3333, 0.0, 0.2532], ["H", 0.1667, 0.1667, 0.2532], ["H", 0.3333, 0.5, 0.2532], ["H", 0.5, 0.8333, 0.2532], ["H", 0.5, 0.3333, 0.2532], ["H", 0.6667, 0.6667, 0.2532], ["H", 0.8333, 0.0, 0.2532], ["H", 0.6667, 0.1667, 0.2532], ["H", 0.8333, 0.5, 0.2532], ["H", 0.0, 0.8333, 0.2532], ["H", 0.0, 0.3333, 0.2532], ["O", 0.7903, 0.9856, 0.8098], ["La", 0.718, 0.8904, 0.8578], ["La", 0.7124, 0.3961, 0.7909], ["O", 0.6707, 0.3582, 0.9645], ["O", 0.1377, 0.2377, 0.8186], ["O", 0.666, 0.8609, 0.6239], ["La", 0.3463, 0.4642, 0.8155], ["O", 0.887, 0.4836, 0.8327], ["O", 0.8251, 0.8149, 0.9027], ["Si", 0.4644, 0.5626, 0.876], ["O", 0.2194, 0.0846, 0.6788], ["O", 0.8284, 0.6687, 0.6262], ["O", 0.4985, 0.502, 0.6266], ["O", 0.3594, 0.3865, 0.8708], ["La", 0.658, 0.2117, 0.9292], ["O", 0.6142, 0.9713, 0.9004], ["O", 0.9655, 0.0872, 0.7599], ["Si", 0.7925, 0.8292, 0.7152], ["La", 0.2284, 0.9888, 0.9313], ["O", 0.7604, 0.707, 0.6898], ["La", 0.2654, 0.3062, 0.6596], ["O", 0.6576, 0.0252, 0.6683], ["La", 0.5638, 0.3357, 0.8642], ["O", 0.1454, 0.8891, 0.8843], ["O", 0.8884, 0.8111, 0.7412], ["O", 0.9653, 0.6357, 0.7859], ["O", 0.8388, 0.2611, 0.778], ["O", 0.1214, 0.5616, 0.735], ["La", 0.3547, 0.9994, 0.6607], ["Si", 0.0329, 0.5912, 0.8131], ["O", 0.5035, 0.9249, 0.829], ["O", 0.9036, 0.9797, 0.6983], ["O", 0.9975, 0.0183, 0.6239], ["O", 0.5227, 0.4042, 0.8129], ["O", 0.4807, 0.4724, 0.6854], ["O", 0.1674, 0.805, 0.9675], ["O", 0.4943, 0.1155, 0.7905], ["O", 0.3034, 0.6539, 0.9671], ["O", 0.3405, 0.1616, 0.6261], ["O", 0.492, 0.9995, 0.9619], ["La", 0.9773, 0.9173, 0.7919], ["La", 0.499, 0.805, 0.9344], ["O", 0.3365, 0.178, 0.965], ["La", 0.1406, 0.0991, 0.8618], ["O", 0.4068, 0.1752, 0.7407], ["La", 0.7048, 0.5969, 0.9339], ["La", 0.938, 0.616, 0.728], ["O", 0.1081, 0.796, 0.6901], ["O", 0.514, 0.9972, 0.6217], ["O", 0.9355, 0.8717, 0.8402], ["O", 0.7029, 0.4671, 0.7449], ["La", 0.9188, 0.6932, 0.8704], ["O", 0.3583, 0.5228, 0.766], ["La", 0.9777, 0.8701, 0.6586], ["La", 0.1314, 0.0549, 0.7261], ["O", 0.4988, 0.508, 0.9654], ["La", 0.145, 0.6273, 0.6618], ["O", 0.6844, 0.8325, 0.9632], ["La", 0.7151, 0.0237, 0.7677], ["La", 0.0896, 0.3532, 0.7576], ["O", 0.2098, 0.9656, 0.7707], ["La", 0.9014, 0.2831, 0.6639], ["Si", 0.6607, 0.0062, 0.6348], ["La", 0.471, 0.4236, 0.7349], ["O", 0.0229, 0.9942, 0.9645], ["O", 0.1728, 0.8385, 0.6272], ["O", 0.7466, 0.4542, 0.8986], ["O", 0.805, 0.1421, 0.621], ["O", 0.8634, 0.6815, 0.9669], ["O", 0.4741, 0.5909, 0.9103], ["O", 0.642, 0.8118, 0.7278], ["La", 0.3191, 0.8335, 0.8657], ["O", 0.3442, 0.6714, 0.6265], ["O", 0.984, 0.4792, 0.6256], ["Si", 0.3812, 0.0466, 0.7626], ["O", 0.0203, 0.5207, 0.9642], ["O", 0.3801, 0.076, 0.8441], ["O", 0.6623, 0.2124, 0.8338], ["O", 0.129, 0.724, 0.8351], ["Si", 0.1652, 0.6623, 0.9528], ["La", 0.3627, 0.7137, 0.7344], ["O", 0.8207, 0.1615, 0.9619], ["O", 0.4483, 0.1872, 0.9071], ["O", 0.2169, 0.7116, 0.9202], ["O", 0.6238, 0.6073, 0.8629], ["O", 0.2202, 0.2929, 0.7251], ["O", 0.3739, 0.7522, 0.6856], ["O", 0.4027, 0.6523, 0.8587], ["O", 0.1241, 0.4076, 0.6778], ["O", 0.8712, 0.4653, 0.6839], ["La", 0.6875, 0.4798, 0.6585], ["O", 0.9198, 0.1147, 0.8687], ["Si", 0.5065, 0.0759, 0.8244], ["La", 0.922, 0.2529, 0.8291], ["La", 0.5212, 0.6925, 0.6627], ["O", 0.1428, 0.328, 0.6233], ["O", 0.1365, 0.132, 0.9107], ["O", 0.1591, 0.3295, 0.9646], ["La", 0.3185, 0.3456, 0.9327], ["La", 0.8998, 0.0339, 0.929], ["O", 0.1105, 0.4943, 0.8061], ["O", 0.6647, 0.3164, 0.6254], ["O", 0.4419, 0.9445, 0.7495]]}, "definitions": "The barrier for holes is the channel's valence edge less the insulator's, and that for electrons is the insulator's conduction edge less the channel's. By our own rule, the glass's valence edge passes over one filled level for every 20 anions, which in oxides usually puts it 0.2 to 0.7 eV under the highest, and with nitrogen can put it further. Its conduction edge passes over up to as many empty levels that are spread over fewer than ten atoms.", "run_times": ["r²SCAN and HSE06 on the channel's crystal (8 atoms): 8 s on 16 vCPUs (Intel Xeon).", "melt, quench and vibrations of the glass with PET-MAD, 6 runs (91 atoms): 763 to 1,144 s each on 4 vCPUs (Intel Xeon).", "r²SCAN relaxation of the glass in the DFT code, 6 runs (91 atoms): 180 to 575 s each on 16 vCPUs (AMD EPYC, Intel Xeon).", "levels of the glass in the DFT code, once with HSE06 and twice with dielectric-dependent PBE0, 6 runs (91 atoms): 192 to 446 s each on 16 vCPUs (AMD EPYC, Intel Xeon).", "melt and quench of the insulator on the channel with PET-MAD, 10 runs (271 atoms): 751 to 9,684 s each on 16 vCPUs (AMD EPYC, Intel Xeon).", "r²SCAN relaxation of the stack in the DFT code, 10 runs (367 atoms): 260 to 487 s each on 16 vCPUs (AMD EPYC)."]}